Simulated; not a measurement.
{"formula": "Li2CdGeBr6", "space_group": "R3", "property": "band gap", "method": {"name": "HSE06, without phonons or spin–orbit coupling, but for the values that name the coupling", "program": "dft", "known_error": "In our tests on 31 oxides and halides of Zn, Cd, Ga, In, Ge, Sn or Sb, HSE06's gap was nearly always narrower than the measured one, by 0.55 eV on average."}, "notes": ["HSE06's band edges were sought on its k-mesh, at points where the ground state's bands lie at or near their edges, and where its own levels pointed to a narrower gap. So a place that symmetry doesn't fix is usually taken from those bands, and is only rough.", "Coordinates of k are in the reciprocal axes of the conventional cell."], "structure": {"cell": {"a": 6.845, "c": 18.909}, "sites": [["Li", "3a", 0, 0, 0], ["Li", "3a", 0, 0, 0.4999], ["Cd", "3a", 0, 0, 0.1906], ["Ge", "3a", 0, 0, 0.6892], ["Br", "9b", 0.0121, 0.3246, 0.5925], ["Br", "9b", 0.0123, 0.6908, 0.0936]], "relaxed_in": "r²SCAN+rVV10", "starting_structure": "a calculated one from the Alexandria database"}, "values": {"band_gap_eV": 3.41, "gap_type": "indirect", "valence_top_at": "zone-boundary point k = (0, 0.5, 1)", "conduction_bottom_at": "zone-boundary point k = (0.5, 0, 0.5)", "least_direct_gap_eV": 3.65, "least_direct_gap_at": "near k = (0.44, −0.09, 0.45)", "band_gap_with_spin_orbit_eV": 3.36}, "ground_state": {"method": "r²SCAN+rVV10", "program": "dft", "energy_above_hull_meV_per_atom": 33, "band_gap_eV": 2.88, "magnetic_order": "none"}, "notes_on_the_results": {"notes": ["The gap with spin–orbit coupling is HSE06's, less the 0.05 eV that the coupling takes from the gap in r²SCAN on this structure."]}, "run_times": {"this_property": ["HSE06 single point with band energies (10 atoms, 50 k-points, bands at 3 k-points): 38 s on 16 vCPUs (Intel Xeon).", "r²SCAN single point, 2 runs (10 atoms): 8 s (50 k-points) and 22 s (196 k-points) on 4 vCPUs (Intel Xeon).", "r²SCAN single point with band energies, 4 runs (10 atoms, 50 k-points): from 13 s (bands at 15 k-points) to 21 s (bands at 42 k-points) on 4 vCPUs (Intel Xeon), summing to 62 s.", "r²SCAN+SOC single point with band energies (10 atoms, 50 k-points, with a search for the band edges over many further k-points): 26 s on 16 vCPUs (Intel Xeon).", "Together these used 23 vCPU-minutes.", "Of these, the runs added for a study of the band edges with spin–orbit coupling (methods run: r²SCAN, r²SCAN+SOC) used 13 vCPU-minutes.", "A calculation may also rest on runs that weren't added for it."]}}